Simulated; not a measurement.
{"formula": "Sr2AgAuAs2", "space_group": "P-6m2", "property": "electric field gradients and quadrupole couplings", "method": {"name": "r²SCAN+rVV10", "program": "dft", "known_error": "These runs use's own PAW data, which differ from the ground state's."}, "notes": ["The gradients are for atoms at rest. Vzz is the tensor's principal value of largest size. A coupling is the size of eQVzz/h, for the isotope's tabulated quadrupole moment Q (Stone, IAEA, INDC(NDS)-0833, 2021). A site's number counts its element's sites in the structure's order.", "Spin–orbit coupling is left out, which can move the gradients at and beside Au. In our tests it moved some heavy elements' by next to nothing, and Bi's in Bi₂Se₃ by over half."], "caution": "Some of these results are doubtful; see the notes after them.", "structure": {"cell": {"a": 4.493, "c": 8.368}, "sites": [["Sr", "2g", 0, 0, 0.2505], ["Ag", "1c", "1/3", "2/3", 0], ["Au", "1f", "2/3", "1/3", 0.5], ["As", "1d", "1/3", "2/3", 0.5], ["As", "1e", "2/3", "1/3", 0]], "relaxed_in": "r²SCAN+rVV10", "starting_structure": "a calculated one from the Open Quantum Materials Database"}, "values": {"sites": {"Sr": {"Vzz_1e21_V_per_m2": -0.17, "asymmetry": 0.0, "isotope": "87Sr", "quadrupole_coupling_size_MHz": 1.24, "highest_NQR_line_MHz": 0.207}, "Ag": {"Vzz_1e21_V_per_m2": 20.4, "asymmetry": 0.0}, "Au": {"Vzz_1e21_V_per_m2": 44.1, "asymmetry": 0.0, "Vzz_axis": "along c", "isotope": "197Au", "quadrupole_coupling_size_MHz": 583, "highest_NQR_line_MHz": 291}, "As1": {"Vzz_1e21_V_per_m2": -16.9, "asymmetry": 0.0, "isotope": "75As", "quadrupole_coupling_size_MHz": 127, "highest_NQR_line_MHz": 63.6}, "As2": {"Vzz_1e21_V_per_m2": -8.72, "asymmetry": 0.0, "isotope": "75As", "quadrupole_coupling_size_MHz": 65.5, "highest_NQR_line_MHz": 32.8}}}, "ground_state": {"method": "r²SCAN+rVV10", "program": "dft", "energy_above_hull_meV_per_atom": 1, "magnetic_order": "none"}, "notes_on_the_results": {"notes": ["By Löwdin's projections in the DFT code, Au's d orbitals hold 9.65 electrons, and dxy + dx²−y² − (dxz + dyz)/2 − dz² is −0.05, with z along the axis of Vzz. These counts move charge from anions to cations, so they compare only between sites with like neighbours, and to about 0.03 electron. A positive imbalance makes Vzz more positive, but uneven p orbitals, which aren't counted, often outweigh it.", "The gradient at Au is less sure than the known error says. Those of linear gold(I) were 11 to 38% too small, and those of square-planar gold(III) up to 1.9 mm/s off, most of all where the measured one is near zero.", "At Sr, Ag, As1 and As2, a coarser mesh of k-points may change the gradient by up to a quarter, or by 0.04 × 10²¹ V/m² where it is small."]}, "run_times": {"this_property": ["r²SCAN+rVV10 single point with electric field gradients (6 atoms, 3,240 k-points): 76 s on 4 vCPUs (Intel Xeon).", "r²SCAN+rVV10 single point with electric field gradients on a coarser k-mesh as a check (6 atoms, 1,568 k-points): 55 s on 4 vCPUs (Intel Xeon).", "r²SCAN+rVV10 single point (6 atoms, 726 k-points): 22 s on 4 vCPUs (AMD EPYC).", "Together these used 10 vCPU-minutes."]}}